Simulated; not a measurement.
{"formula": "Tl4Ce3MnS8", "space_group": "R-3m", "property": "relaxed structure and formation energy", "method": {"name": "r²SCAN+rVV10", "program": "our DFT code", "known_error": "On compounds with a large volume per atom in our tests, it missed measured formation enthalpies by 0.06 eV per atom and volumes by 1.7% on average. Its competing phases and elements may have used any of our builds. Put on one zero, their energies agreed within 0.13 meV per atom in nine of ten, but about one magnetic run in fifty ended in another state."}, "notes": ["A learned potential took the relaxation's first steps, and DFT finished it. No distortion of lower symmetry was looked for, except any that an order of spins or orbitals brings, so the crystal may be unstable against one.", "The values with spin–orbit coupling rest on a further run, with no atom moved and the spins started along c. All the others leave it out. In our tests on six compounds, our DFT code and VASP differed by 0.01 eV per atom on average in the coupling's effect on the formation energy.", "The hull is built from a list of measured and predicted phases of these elements, in the same method. Most of those were relaxed by a learned potential and then loosely by DFT, which in a few left the potential's cell as it was.", "In our tests the cohesive energies of 22 transition metals missed by 0.4 eV per atom on average, and a compound carries its elements' errors in proportion.", "Without spin–orbit coupling, which lowers free atoms of Tl, Pb, Bi and Po, the cohesive energy is too high.", "The states at the Fermi level are averaged over about 0.1 eV.", "A label such as Tl1 counts that element's sites, in the structure's order.", "Our list of phases has no other structure of this formula, so none was compared.", "r²SCAN leaves the 4f electron of trivalent Ce at the Fermi level, which can make an insulator a metal. A partly filled 4f shell has several states in r²SCAN, and a calculation can end in one that is up to 0.1 eV per atom above the lowest.", "Without a U, r²SCAN+rVV10 can turn an insulating sulfide or selenide with moments into a metal, as r²SCAN did GaV₄S₈ in our tests, though most such metals had no gap in HSE06 either.", "r²SCAN+rVV10 can give a metal moments that are too large, or that the real one lacks, and can choose the wrong order.", "The moment on Ce is the spin alone, without the orbital moment, which opposes the spin and is usually larger."], "caution": "Some of these results are doubtful; see the notes after them.", "structure": {"cell": {"a": 8.095, "c": 22.261}, "sites": [["Tl", "3a", 0, 0, 0], ["Tl", "9e", 0.5, 0, 0], ["Ce", "9d", 0.5, 0, 0.5], ["Mn", "3b", 0, 0, 0.5], ["S", "6c", 0, 0, 0.2361], ["S", "18h", 0.1611, 0.8389, 0.5662]], "relaxed_in": "r²SCAN+rVV10", "before_relaxation": {"source": "a calculated one from the Alexandria database", "space_group": "R-3m", "cell": {"a": 8.154, "c": 22.419}, "sites": [["Tl", "3a", 0, 0, 0], ["Tl", "9e", 0.5, 0, 0], ["Ce", "9d", 0.5, 0, 0.5], ["Mn", "3b", 0, 0, 0.5], ["S", "6c", 0, 0, 0.2349], ["S", "18h", 0.1607, 0.8393, 0.5649]]}}, "values": {"formation_energy_eV_per_atom": -1.43, "energy_above_hull_meV_per_atom": 33, "cohesive_energy_eV_per_atom": 4.59, "band_gap_eV": 0.0, "states_at_fermi_level_per_eV_per_atom": 0.86, "unenhanced_sommerfeld_coefficient_mJ_per_K2_per_mol_of_atoms": 2.03, "density_g_per_cm3": 6.11, "volume_Å3_per_atom": 26.32, "magnetic_order": "antiferromagnetic", "kind_of_order_is_decided_in_this_method": false, "net_moment_μB_per_formula_unit": 0.0, "formation_energy_with_spin_orbit_eV_per_atom": -1.393, "band_gap_with_spin_orbit_eV": 0.0, "states_at_fermi_level_with_spin_orbit_per_eV_per_atom": 0.86, "dimensions_of_bonding": 3, "is_polar": false, "nearest_neighbours_Å": {"Mn–S": 2.7, "Ce–S": 2.8, "Tl–S": 3.19}, "neighbours": {"Tl1": "6 S at 3.29 Å [TlS₆ octahedron, angles 79 to 101°]", "Tl2": "6 S (2 at 3.19 and 4 at 3.21 Å) [TlS₆ octahedron, angles 75 to 105°]", "Ce": "6 S at 2.80 Å [CeS₆ octahedron, angles 83 to 97°]", "Mn": "6 S at 2.70 Å [MnS₆ octahedron, angles 87 to 93°]", "S1": "3 Ce at 2.80 Å and 3 Tl at 3.19 Å", "S2": "1 Mn at 2.70 Å, 2 Ce at 2.80 Å and 3 Tl (2 at 3.21 and 1 at 3.29 Å)"}, "lowest_mixture_of_other_formulas": [{"formula": "Tl4CeS4", "space_group": "C2/m", "share_of_atoms": 0.375, "formation_energy_eV_per_atom": -1.008, "structure_is_from": "Alexandria"}, {"formula": "TlCeMnS3", "space_group": "Pnma", "share_of_atoms": 0.375, "formation_energy_eV_per_atom": -1.488, "structure_is_from": "OQMD"}, {"formula": "Ce3S5", "space_group": "Pnma", "share_of_atoms": 0.167, "formation_energy_eV_per_atom": -2.321, "structure_is_by_analogy": true}, {"formula": "TlCeS2", "space_group": "R-3m", "share_of_atoms": 0.083, "formation_energy_eV_per_atom": -1.677, "structure_is_by_analogy": true}], "energy_above_that_mixture_meV_per_atom": 33}, "notes_on_the_results": {"notes": ["Through its 6 S, Tl1 shares edges with 6 Tl and 6 Ce, and corners with 6 Mn. Through its 6 S, Tl2 shares edges with 6 Tl, 4 Ce and 2 Mn, and corners with 6 Ce. Through its 6 S, Ce shares edges with 6 Tl, 4 Ce and 2 Mn, and corners with 6 Tl. Through its 6 S, Mn shares edges with 6 Tl and 6 Ce, and corners with 6 Tl.", "The formation energy is relative to hcp Tl, fcc Ce, antiferromagnetic δ-Mn (lower in r²SCAN+rVV10 than its usual form) and orthorhombic S₈.", "The magnetic order is undecided, since the lowest states are too close to rank with confidence.", "The starting structure's symmetry leaves electrons in a partly filled degenerate level, so strains that split it were tried too, and led to this state.", "Any gap is under 0.05 eV. Its Fermi level lies about 0.1 eV above a gap of about 0.5 eV, with 4 electrons between them for every 32 atoms, and less than 0.1 eV below a gap of about 0.7 eV, with 2 holes between them for every 32 atoms."]}, "run_times": {"relaxation_and_ground_state": ["The learned potential PET-OMat, first guess at the structure, which DFT may not use (16 atoms): 8 s on 4 vCPUs (AMD EPYC).", "Our DFT code, r²SCAN+rVV10 single point (16 atoms, 25 k-points, spin-polarised): 1.8 min on 4 vCPUs (Intel Xeon).", "Our DFT code, r²SCAN+rVV10 single point, 16 runs (spin-polarised, light settings): from 23 s (16 atoms, 128 k-points) to 21 min (32 atoms, 60 k-points) on 16 vCPUs, summing to 64 min.", "Our DFT code, r²SCAN+rVV10 single point (32 atoms, 288 k-points, spin-polarised): 1.8 h on 32 vCPUs (Intel Xeon).", "Our DFT code, r²SCAN+rVV10 relaxation, 6 runs (spin-polarised): from 3.3 min (16 atoms, 100 k-points, 6 steps) to 76 min (32 atoms, 350 k-points, 4 steps) on 16 vCPUs (Intel Xeon), summing to 2.2 h.", "Our DFT code, r²SCAN+rVV10 relaxation (16 atoms, 600 k-points, spin-polarised, 4 steps): 47 min on 32 vCPUs (Intel Xeon).", "Our DFT code, r²SCAN+rVV10 single point (16 atoms, 4×4×4 k-mesh, spin-polarised, light settings): 22 s on 16 vCPUs (Intel Xeon).", "Our DFT code, r²SCAN+rVV10 relaxation, with its SCF unconverged (16 atoms, 600 k-points, spin-polarised): 12 min on 16 vCPUs (Intel Xeon).", "Our DFT code, r²SCAN+rVV10 single point, with its SCF unconverged (32 atoms, 288 k-points, spin-polarised): 25 min on 16 vCPUs (Intel Xeon).", "Our DFT code, r²SCAN+rVV10 single point with band energies, with its SCF unconverged, 4 runs (32 atoms, 288 k-points, bands at 78 k-points, spin-polarised): 25 to 62 min each on 16 vCPUs, summing to 2.9 h.", "Our DFT code, r²SCAN+rVV10 single point with band energies, 2 runs (32 atoms, 288 k-points, bands at 78 k-points, spin-polarised): 90 min to 2.3 h each on 32 vCPUs (Intel Xeon).", "Our DFT code, r²SCAN+rVV10 single point with density of states (32 atoms, 24 k-points, 192-point k-mesh for the density of states, spin-polarised): 33 min on 16 vCPUs (Intel Xeon).", "Our DFT code, r²SCAN+rVV10+SOC single point with density of states, with its SCF unconverged (32 atoms, 24 k-points, 192-point k-mesh for the density of states): 60 min on 16 vCPUs (Intel Xeon).", "Our DFT code, r²SCAN+rVV10+SOC single point with density of states (32 atoms, 24 k-points, 192-point k-mesh for the density of states): 1.8 h on 32 vCPUs (Intel Xeon).", "Together these used 396 vCPU-hours."]}}